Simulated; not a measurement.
{"formula": "CsRbTe5", "space_group": "Cm", "property": "relaxed structure and formation energy", "method": {"name": "r²SCAN+rVV10", "program": "dft"}, "notes": ["A learned potential took the relaxation's first steps, and DFT finished it. No distortion of lower symmetry was looked for, except any that an order of spins or orbitals brings, so the crystal may be unstable against one.", "The values with spin–orbit coupling rest on a further run, with no atom moved. All the others leave it out.", "The hull is built from a list of measured and predicted phases of these elements, in the same method. Most of those were relaxed by a learned potential and then loosely by DFT, which in a few left the potential's cell as it was.", "A label such as Te1 counts that element's sites, in the structure's order.", "The formation energy is relative to bcc Cs, bcc Rb and trigonal Te.", "Our list of phases has no other structure of this formula, so none was compared.", "Without spin–orbit coupling, a narrow gap in r²SCAN+rVV10 of a compound of Sb, Te, Hg or Tl can be too wide as well as too narrow."], "caution": "Some of these results are doubtful; see the notes after them.", "values": {"formation_energy_eV_per_atom": -0.66, "energy_above_hull_meV_per_atom": 4, "cohesive_energy_eV_per_atom": 2.68, "band_gap_eV": 0.6, "gap_is_direct": false, "least_direct_gap_eV": 0.83, "density_g_per_cm3": 5.03, "volume_Å3_per_atom": 40.37, "magnetic_order": "none", "formation_energy_with_spin_orbit_eV_per_atom": -0.657, "band_gap_with_spin_orbit_eV": 0.53, "least_direct_gap_with_spin_orbit_eV": 0.79, "dimensions_of_bonding": 3, "is_polar": true, "nearest_neighbours_Å": {"Te–Te": 2.79, "Rb–Te": 3.77, "Cs–Te": 3.79}, "neighbours": {"Cs": "9 Te at 3.79 to 3.98 Å", "Rb": "9 Te at 3.77 to 3.92 Å", "Te1": "4 Te (2 at 3.04 and 2 at 3.06 Å), 1 Cs at 3.90 Å and 1 Rb at 3.90 Å", "Te2": "2 Te at 2.79 and 3.04 Å (104° apart), 2 Rb at 3.77 and 3.87 Å and 2 Cs at 3.85 and 3.98 Å", "Te3": "2 Te at 2.79 and 3.06 Å (102° apart), 2 Cs at 3.79 and 3.86 Å and 2 Rb at 3.84 and 3.92 Å"}, "lowest_mixture_of_other_formulas": [{"formula": "Cs2Te5", "space_group": "Cmcm", "share_of_atoms": 0.5, "formation_energy_eV_per_atom": -0.686, "structure_is_from": "the Materials Project"}, {"formula": "Rb2Te5", "space_group": "C2/m", "share_of_atoms": 0.5, "formation_energy_eV_per_atom": -0.642, "structure_is_from": "the Materials Project"}], "energy_above_that_mixture_meV_per_atom": 4}, "structure": {"cell": {"a": 11.929, "b": 9.25, "c": 5.778, "beta": 117.54}, "sites": [["Cs", "2a", 0, 0, 0], ["Rb", "2a", 0.3617, 0, 0.7152], ["Te", "2a", 0.6808, 0, 0.3587], ["Te", "4b", 0.0901, 0.2658, 0.6014], ["Te", "4b", 0.2742, 0.2619, 0.122]], "relaxed_in": "r²SCAN+rVV10", "before_relaxation": {"source": "a calculated one from the Open Quantum Materials Database", "space_group": "Cm", "cell": {"a": 11.929, "b": 9.572, "c": 5.923, "beta": 118.26}, "sites": [["Cs", "2a", 0, 0, 0], ["Rb", "2a", 0.3671, 0, 0.7215], ["Te", "2a", 0.6817, 0, 0.3603], ["Te", "4b", 0.0919, 0.2694, 0.6009], ["Te", "4b", 0.2737, 0.2678, 0.1271]]}}, "notes_on_the_results": {"notes": ["With a gap as narrow as this crystal's, r²SCAN+rVV10 can put the wrong valley lowest, as it does in Ge.", "The relaxed crystal is itself among the listed phases, one from OQMD.", "No moments survive from a start with parallel spins.", "The band gap is indirect, from Γ to a point near k = (0.9, 0.37, −0.44). The least direct gap lies at Γ. Here k is in the reciprocal axes of the conventional cell."], "on_the_method": {"known_error": "On compounds with a large volume per atom in our tests, it missed measured formation enthalpies by 0.06 eV per atom and volumes by 1.7% on average. Its competing phases and elements may have used any of our builds. Put on one zero, their energies agreed within 0.13 meV per atom in nine of ten, but about one magnetic run in fifty ended in another state."}}, "run_times": {"relaxation_and_ground_state": ["The learned potential PET-MAD, first guess at the structure, which DFT may not use (7 atoms): 13 s on 4 vCPUs (AMD EPYC).", "r²SCAN+rVV10 single point, 2 runs (7 atoms): 11 s (45 k-points) and 20 s (32 k-points, spin-polarised) on 4 vCPUs (Intel Xeon).", "r²SCAN+rVV10 relaxation, 2 runs (7 atoms): 14 s (147 k-points, 9 steps) and 19 s (75 k-points, 11 steps) on 16 vCPUs.", "r²SCAN+rVV10 single point with band energies, 3 runs (7 atoms, 105 k-points): from 6 s (bands at 68 k-points) to 22 s (bands at 163 k-points) on 16 vCPUs, summing to 38 s.", "r²SCAN+rVV10 single point with band energies (7 atoms, 105 k-points, bands at 34 k-points): 32 s on 4 vCPUs (Intel Xeon).", "r²SCAN+rVV10+SOC single point with band energies (7 atoms, 45 k-points, bands at 11 k-points): 14 s on 16 vCPUs (Intel Xeon).", "Together these used 28 vCPU-minutes."]}}